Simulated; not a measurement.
{"step": "Si2H6* → SiH3SiH2* + H*", "covered_by": "I*, 7 in the cell, or 6.3 a nm²", "face": "Mo(321)", "about": "Part of a network of reactions for the thermal atomic layer deposition of Mo on itself. The slab was cut from the crystal at rev-vdW-DF2's lattice (a = 3.149 Å), and is 8.2 Å thick, with its lowest 45% of atoms held. It has narrow (110) terraces, between close-packed steps. In rev-vdW-DF2's tests of this slab with Cl, CO and an adatom, a finer k-mesh than the energies' moved an energy of adsorption by up to 0.02 eV (0.9%), a wider cell (where the site was the same) by 0.010 eV (0.5%), and more held layers by 0.007 eV (0.4%), where the percentages are of those energies' mean size.", "method": "Plane-wave PAW DFT in our DFT code. rev-vdW-DF2 made the structures and vibrations, from starts that learned potentials proposed, and r²SCAN+rVV10, optB88-vdW and RPBE are single points on those structures. optB88-vdW is close kin to rev-vdW-DF2, so their agreement shows little. RPBE has no dispersion, so it binds large fragments too weakly, to the slab and to each other. A star marks what is adsorbed. Energies are electronic, with no zero-point energy unless they say so. PET-MAD ran with D3 dispersion. The slab is Mo66, with its lowest 30 atoms held, in a cell of 1.11 nm² by 25 Å, with a dipole correction. Its k-mesh is 2×2 shifted for structures and 3×3 for energies, which are extrapolated from a Gaussian smearing of 0.2 eV. Each energy had a search for lower electronic states. rev-vdW-DF2's also tested for a magnet, and the other methods have spin only where it found one. In a bond or a structure the slab's atoms are marked (s) and the layer's (l), and z is from the slab's highest atom under the layer alone. Atoms count as bonded within 1.22 times the sum of their covalent radii plus 0.1 Å, and hollows of different stacking aren't told apart. Wavenumbers are with the slab held still, so by the reduced mass the stretch of a bond to one of its atoms is too low, by up to about half where that atom is much the lighter. The layer is held still too, so the stretch of a heavy atom's bond to one of its light atoms can be several times too low. The layer's copies are spectators, and whatever the equation names is added to them. Every structure has that same count, which stay whole on the slab but are arranged anew, and its energy is taken against the layer alone, as its own search arranged it, which needn't be the lowest way. What is added can squeeze the spectators into the rest of a small cell, which can cost more than on a wide face at this coverage. Only a metal atom that is added, bare or in a complex, may bond to spectators, and not if one of its ligands is their like. Any other bond to one counts as another species, and so as another step. Whether such a layer would form, or last at a process's temperature, isn't tested here. Each reactant and product is at its lowest found, in a cell of its own with the whole layer. But Si2H6* was sought by landing the free molecule, so a lower form may lie behind a barrier. A path may pass through such a form, and the values still count from the given one.", "the_layer_alone_in_rev-vdW-DF2": {"copies_by_their_bonds": {"I to 3 Mo": 3, "I to 2 Mo": 3, "I to 5 Mo": 1}}, "search": "The learned potential PET-MAD began 18 scans and 40 guesses with the bonds half made, tried tops in 64 further arrangements of the spectators, and refined the lowest. DFT tried 1 of its lowest paths, and a lower one may exist. Moves between sites, of the spectators too, are taken to be faster than the step.", "known_errors": ["Against 15 barriers of small molecules on Ru, Rh, Ir and NiAl, derived from measurements (three are those of functionals that match molecular beams, one of them RPBE), the mean absolute error was 0.41 eV (46% of the mean size) in rev-vdW-DF2, 0.50 (55%) in r²SCAN+rVV10, 0.35 (39%) in optB88-vdW and 0.16 (18%) in RPBE. On average rev-vdW-DF2 put the 7 from the gas 0.56 eV (77%) too low, the 5 splittings on the surface 0.29 eV (31%) too low and the 3 recombinations 0.28 eV (22%) too high. In rev-vdW-DF2, 29 differences between them of over 0.2 eV (0.87 on average) were 58% off, and 86% had the right sign. So rev-vdW-DF2 missed our pass mark (0.2 eV and 25%, with differences under 50% off and 85% right in sign). RPBE met it. Trends between faces are barely tested. No measured case had a halogen, a precursor or a large ligand, or was on Mo or a silicide.", "That check is of clean faces. Among spectators only two values were checked, water's binding among O on Ru and CO's barrier to burning among O on Rh (with 0.44 of a layer, against the measured 0.5), and the mean absolute error was 0.18 eV (20% of the mean size) in rev-vdW-DF2, 0.33 (37%) in r²SCAN+rVV10, 0.18 (21%) in optB88-vdW and 0.27 (30%) in RPBE. These are too few for a pass.", "A lower arrangement may exist. A fragment that is no step's reactant has seldom had such a start.", "Of 161 random states and tops on covered faces, a search twice as long from another seed found one lower by over 0.1 eV for 29 (18%), by 1.12 eV at most, and only a higher one for 25. It found one for 1 of the 2 that had none.", "In 14 random cases with no spin in the narrower cells, VASP's r²SCAN+rVV10 gave the saddles' heights over their two ends within 0.008 eV of this program's on average (1.0% of their mean size), and 0.04 eV at worst."], "outcome": "The top is a saddle that was converged on DFT's forces, with a negative curvature along its mode. DFT relaxations from its two sides gave the structures before and after it. Those could stop at 0.05 eV/Å, so either may be a shelf and no true minimum. The saddle's mode hardly changes the reacting Si–H distance, so it's mainly another motion, such as a turn, a slide or an approach to the slab.", "top_above_the_reactants_eV": {"covered": {"rev-vdW-DF2": 0.15, "r²SCAN+rVV10": 0.17, "optB88-vdW": 0.2, "RPBE": 0.18, "range": "0.05 eV, 29% of their mean size (0.05 eV without RPBE)"}}, "top_above_the_free_molecule_eV": {"covered": {"rev-vdW-DF2": -1.52, "r²SCAN+rVV10": -1.75, "optB88-vdW": -1.05, "RPBE": 0.09, "range": "1.84 eV, 167% of their mean size (0.70 eV without RPBE)", "signs": "differ, but only by RPBE's"}}, "top_above_the_products_eV": {"covered": {"rev-vdW-DF2": 0.96, "r²SCAN+rVV10": 1.12, "optB88-vdW": 1.01, "RPBE": 0.98, "range": "0.16 eV, 16% of their mean size (0.16 eV without RPBE)"}}, "reaction_energy_eV": {"covered": {"rev-vdW-DF2": -0.81, "r²SCAN+rVV10": -0.95, "optB88-vdW": -0.81, "RPBE": -0.8, "range": "0.15 eV, 18% of their mean size (0.14 eV without RPBE)", "signs": "agree"}, "clean": {"rev-vdW-DF2": -1.48, "r²SCAN+rVV10": -1.68, "optB88-vdW": -1.39, "RPBE": -1.42}}, "entrance": "PET-MAD pressed the molecule through the layer onto the slab and lifted it off in several ways, and DFT relaxed only the highest point of the lowest one or two, with the height of its centre held and springs that keep its bonds from stretching far, which can raise it. A point whose layer then moved by over 0.8 Å is passed over, so the easiest way in may be lower. It lay 5.6 Å from the slab, and at -0.10 eV against the free molecule in rev-vdW-DF2. So no clear barrier over the gas was seen, but the potential may hide one further in. The layer moved by up to 0.7 Å in that relaxation, so a point further in may lie higher.", "rates": {"about": "By transition-state theory, at kT/h over the highest in free energy of the top and the two sides, with no tunnelling, diffusion or count of equivalent paths. Where two fragments meet, a constant is per site, and is to be multiplied by both coverages. The adsorbate's atoms vibrate harmonically on a rigid slab, with imaginary modes and those under 50 cm⁻¹ raised to that, which understates the entropy of what is loosely bound. They leave out the layer's own vibrations and the entropy of its arrangements.", "°C": [200, 300, 400], "forward": {"rev-vdW-DF2_zero_point_change_to_the_top_eV": -0.07, "rev-vdW-DF2_prefactor_over_the_top_at_300_°C_per_s": "9.0e+12", "log10_rate_constant_per_s": {"rev-vdW-DF2": [12.1, 12.3, 12.4], "r²SCAN+rVV10": [11.9, 12.1, 12.3], "optB88-vdW": [11.5, 11.8, 12.1], "RPBE": [11.7, 12.0, 12.2], "range": [0.6, 0.5, 0.3], "range_without_RPBE": [0.6, 0.5, 0.3]}}, "backward": {"rev-vdW-DF2_zero_point_change_to_the_top_eV": -0.06, "rev-vdW-DF2_prefactor_over_the_top_at_300_°C_per_s": "5.3e+12", "log10_rate_constant_per_s": {"rev-vdW-DF2": [3.1, 4.8, 6.0], "r²SCAN+rVV10": [1.4, 3.4, 4.8], "optB88-vdW": [2.6, 4.4, 5.7], "RPBE": [2.8, 4.6, 5.8], "range": [1.7, 1.4, 1.2], "range_without_RPBE": [1.7, 1.4, 1.2]}}, "from_the_gas": {"about": "Of an ideal gas that is trapped at every collision, and then either leaves or takes this step, on 15 sites a nm². It assumes a free way to where the path begins, which may be a ready hole in the layer, so the real chance may be orders of magnitude lower.", "collisions_per_site_and_s_at_10_Pa": [10000.0, 9300.0, 8600.0], "log10_chance_per_collision_if_the_way_in_is_free": {"rev-vdW-DF2": [0.0, 0.0, 0.0], "r²SCAN+rVV10": [0.0, 0.0, 0.0], "optB88-vdW": [0.0, 0.0, 0.0], "RPBE": [-5.8, -5.6, -5.5], "range": [5.8, 5.6, 5.5], "range_without_RPBE": [0.0, 0.0, 0.0]}}}, "in_rev-vdW-DF2": {"apart": {"Si2H6*": "Si to 5 Mo; H to 1 Mo (×2); H to 3 Mo; Si to 2 Mo", "H*": "H to 2 Mo", "SiH3SiH2*": "Si to 4 Mo; H to 1 Mo (×2); Si to 2 Mo"}, "along_the_path": {"before": {"eV_against_the_top_on_the_structures_mesh": -0.15, "parting_Si1–H3_Å": 1.91, "bonded": "Si to 5 Mo; H to 1 Mo (×2); H to 3 Mo; Si to 2 Mo"}, "top": {"eV_against_the_top_on_the_structures_mesh": 0.0, "parting_Si1–H3_Å": 1.9, "bonded": "Si to 4 Mo; H to 1 Mo (×2); H to 3 Mo; Si to 2 Mo"}, "after": {"eV_against_the_top_on_the_structures_mesh": -0.13, "parting_Si1–H3_Å": 1.91, "bonded": "Si to 4 Mo; H to 1 Mo; H to 3 Mo; Si to 2 Mo; H to 2 Mo"}}, "at_the_top": {"bonds_to_the_slab_Å": {"Si1–Mo(s)": [2.44, 2.64, 2.68, 2.8], "H2–Mo(s)": [1.8], "H3–Mo(s)": [1.9, 1.91, 1.94], "Si5–Mo(s)": [2.49, 2.62], "H8–Mo(s)": [1.83]}, "own_bonds_Å": {"Si1–H2": 1.73, "Si1–H3": 1.9, "Si1–H4": 1.5, "Si1–Si5": 2.78, "Si5–H6": 1.51, "Si5–H7": 1.5, "Si5–H8": 1.9}, "bader_charge_e": -0.93, "bader_charges_e": {"Si1": 0.93, "H2": -0.47, "H3": -0.44, "H4": -0.63, "Si5": 1.33, "H6": -0.64, "H7": -0.65, "H8": -0.35}, "work_function_eV": {"the_layer_alone": 4.52, "with_it": 4.51}, "wavenumbers_cm-1": "528i 146 161 207 264 302 319 439 456 469 598 631 676 711 903 951 1000 1030 1250 1484 1605 2048 2062 2084", "to_the_nearest_spectators_Å": ["H7–I(l) 2.64", "H8–I(l) 3.18", "Si5–I(l) 3.30"], "structure_Å": "Si1 0.00 0.00 0.63; H2 1.50 0.82 0.89; H3 -1.80 -0.29 0.10; H4 -0.44 0.43 2.00; Si5 0.54 -2.48 1.78; H6 0.25 -3.00 3.17; H7 1.48 -1.34 2.10; H8 1.89 -3.06 0.58; Mo(s) 0.62 -1.50 -1.64; Mo(s) -1.37 0.37 -1.64; Mo(s) 1.63 0.97 -0.90; Mo(s) -1.36 -2.17 0.01; Mo(s) -3.70 -0.49 0.12; Mo(s) 0.57 -4.14 -0.07; I(l) 4.01 -0.65 1.84; I(l) 4.64 -4.52 1.26; I(l) -2.62 -1.86 2.50"}}, "doubts": ["Some of these results are doubtful; see the notes after them."], "notes_on_the_results": {"doubts": ["In rev-vdW-DF2 2 of 7 starts of Si2H6* didn't stay as they were. The lowest of those became SiH3SiH* + 2 H*, 0.78 eV above the given state, which may be short-lived.", "On PET-MAD 17 of 56 starts of Si2H6* broke up, so it may split where it reaches the slab, as most of those starts put it in a ready hole in the layer. Its state is only the lowest that stayed whole.", "In rev-vdW-DF2 2 of 3 starts of Si2H6* on the clean face didn't stay as they were. The lowest of those became 2 SiH* + 4 H*, 3.87 eV below the given state, which may be short-lived.", "On PET-MAD 40 of 40 starts of Si2H6* on the clean face broke up, so it may split as it lands. Its state is only the lowest that stayed whole.", "In rev-vdW-DF2 4 of 6 starts of SiH3SiH2* on the clean face didn't stay as they were. The lowest of those became 2 SiH2* + H*, 0.03 eV below the given state, which may be short-lived."]}, "run_times": ["a search for a fragment's layers with the learned potential PET-MAD (78 atoms): 1,413 s on 16 vCPUs (AMD EPYC).", "anneals by molecular dynamics, and relaxations with a learned potential, and not DFT (73 atoms): 92 s on one shared H100.", "relaxations with a learned potential, and not DFT (73 atoms): 1 s on one shared H100.", "rev-vdW-DF2 relaxation of a slab in our DFT code, 5 runs (73 atoms): 122 to 233 s each on 16 vCPUs (AMD EPYC, Intel Xeon).", "rev-vdW-DF2 single point on a slab in our DFT code, with a search for lower electronic states, 3 runs (73 to 81 atoms): 36 to 533 s each on 16 vCPUs (AMD EPYC, Intel Xeon).", "a search for a fragment's poses with the learned potential PET-MAD (74 atoms): 221 s on 16 vCPUs (AMD EPYC).", "a search for a fragment's poses among spectators with the learned potential PET-MAD (81 atoms): 477 s on 16 vCPUs (AMD EPYC).", "a search for a step's saddles with the learned potential PET-MAD (81 atoms): 1,002 s on 16 vCPUs (AMD EPYC).", "rev-vdW-DF2 search for a saddle and its ends in our DFT code, with the learned potential PET-MAD choosing the steps (81 atoms): 365 s on 16 vCPUs (AMD EPYC).", "r²SCAN+rVV10 single point on a slab in our DFT code, with a search for lower electronic states, 2 runs (73 to 81 atoms): 234 to 251 s each on 16 vCPUs (AMD EPYC, Intel Xeon).", "optB88-vdW single point on a slab in our DFT code, with a search for lower electronic states, 2 runs (73 to 81 atoms): 74 to 87 s each on 16 vCPUs (AMD EPYC).", "RPBE single point on a slab in our DFT code, with a search for lower electronic states, 2 runs (73 to 81 atoms): 60 to 82 s each on 16 vCPUs (AMD EPYC, Intel Xeon).", "rev-vdW-DF2 force constants of an adsorbate by finite differences in our DFT code, 2 runs (81 atoms): 333 to 367 s each on 16 vCPUs (AMD EPYC)."]}